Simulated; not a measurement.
{"formula": "C12H12ClNO2S3", "space_group": "P-1", "property": "effective masses", "method": {"name": "r²SCAN+rVV10 without spin–orbit coupling or phonons, as the bare bands' conductivity masses, averaged over each edge's carriers at 300 K", "program": "The DFT code and BoltzTraP2 26.3.1"}, "notes": ["A carrier's mass is the harmonic mean over directions.", "The distance to the next band is the least at one k-point, among the states within 0.1 eV of the edge.", "A density-of-states mass gives the effective density of states at 300 K, and can lie under the conductivity mass where a band isn't parabolic.", "Values are capped at 50 mₑ. A heavier mass is only rough, and the interpolation's noise can make it far too light.", "Coordinates of k are in the reciprocal axes of the conventional cell."], "caution": "The crystal's structure or ground state is in some doubt; see the notes after the results.", "values": {"electron_mass_mₑ": 4.2, "electron_masses_by_direction_mₑ": {"at 13° from [1−10]": 2.1, "at 33° from the normal to the bc plane": 4.4, "normal to the ab plane": "over 50"}, "electron_density_of_states_mass_mₑ": 4.4, "effective_density_of_conduction_states_at_300_K_per_cm3": 2.4e+20, "conduction_bottom_at": "zone-boundary point k = (0, 0.5, 0)", "distance_to_the_next_conduction_band_eV": 0.08, "hole_mass_mₑ": 4.4, "hole_masses_by_direction_mₑ": {"along a": 2.8, "at 5° from the normal to the ab plane": 3.5, "at 2° from the normal to the ac plane": 23}, "hole_density_of_states_mass_mₑ": 3.8, "effective_density_of_valence_states_at_300_K_per_cm3": 1.9e+20, "valence_top_at": "zone-boundary point k = (0.5, 0, 0)", "distance_to_the_next_valence_band_eV": 0.0}, "structure": {"cell": {"a": 4.361, "b": 12.145, "c": 13.338, "alpha": 92.4, "beta": 95.84, "gamma": 95.81}, "sites": [["C", "2i", 0.0224, 0.1491, 0.0888], ["C", "2i", 0.0339, 0.4294, 0.8376], ["C", "2i", 0.0661, 0.9528, 0.8706], ["C", "2i", 0.0797, 0.0156, 0.2189], ["C", "2i", 0.0844, 0.2051, 0.5769], ["C", "2i", 0.0975, 0.7391, 0.0645], ["C", "2i", 0.1, 0.3708, 0.4463], ["C", "2i", 0.1385, 0.8265, 0.006], ["C", "2i", 0.2634, 0.22, 0.1427], ["C", "2i", 0.2876, 0.7374, 0.163], ["C", "2i", 0.3184, 0.0875, 0.2697], ["C", "2i", 0.4111, 0.1895, 0.2325], ["H", "2i", 0.0087, 0.9366, 0.2483], ["H", "2i", 0.1521, 0.6384, 0.5675], ["H", "2i", 0.1679, 0.8072, 0.43], ["H", "2i", 0.1837, 0.1791, 0.6493], ["H", "2i", 0.1772, 0.1623, 0.515], ["H", "2i", 0.1918, 0.4547, 0.4311], ["H", "2i", 0.2003, 0.31, 0.4005], ["H", "2i", 0.2534, 1.0087, 0.91], ["H", "2i", 0.2925, 0.6308, 0.2845], ["H", "2i", 0.3206, 0.8894, 0.0385], ["H", "2i", 0.341, 0.2999, 0.1158], ["H", "2i", 0.3994, 0.7564, 0.7272], ["O", "2i", 0.4459, 0.6376, 0.4089], ["O", "2i", 0.4959, 0.8073, 0.198], ["N", "2i", 0.1937, 0.6434, 0.2118], ["S", "2i", 0.1613, 0.3807, 0.9547], ["S", "2i", 0.1774, 0.548, 0.7984], ["S", "2i", 0.2015, 0.351, 0.5773], ["Cl", "2i", 0.5072, 0.0492, 0.3816]], "relaxed_in": "r²SCAN+rVV10", "starting_structure": "a measured one from the Crystallography Open Database"}, "ground_state": {"method": "r²SCAN+rVV10", "program": "dft", "energy_above_hull_meV_per_atom": 237, "magnetic_order": "none"}, "notes_on_the_results": {"notes": ["Electrons, whose edge lies at the zone-boundary point k = (0, 0.5, 0): 2.06 mₑ at 13° from [1−10], 4.38 at 33° from the normal to the bc plane and 1800 normal to the ab plane, with a harmonic mean of 4.20. Their density-of-states mass, with all bands and valleys, is 4.45 mₑ. At the edge's own wavevector, the next band lies 0.21 eV higher. Among the states within 0.1 eV of the edge, that vertical distance falls to about 0.08 eV.", "The remaining notes are on the crystal's structure and ground state.", "In our tests on crystals of molecules, so narrow a gap in r²SCAN+rVV10 was typically 25 to 40% narrower than HSE06's, which may itself be too narrow."], "on_the_method": {"known_error": "We have no test on crystals of molecules or on bands as narrow as its electrons' and holes', whose masses depend strongly on the functional, and whose real carriers often hop as small polarons."}}, "run_times": {"this_property": ["r²SCAN+rVV10 single point with band energies, 5 runs (62 atoms, 16 k-points): from 47 s (bands at 46 k-points) to 1.8 min (bands at 320 k-points) on 16 vCPUs (Intel Xeon), summing to 6.2 min.", "BoltzTraP2, band interpolation and Boltzmann transport (62 atoms, 6 bands, 419 irreducible k-points): 6 s on 4 vCPUs (AMD EPYC).", "Together these used 99 vCPU-minutes."]}}